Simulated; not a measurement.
{"formula": "Ca3Ag2Ga7", "space_group": "R-3m", "property": "plasma frequency and Fermi velocity", "method": {"name": "r²SCAN", "program": "The DFT code and BoltzTraP2 26.3.1", "known_error": "In our tests on 28 metals, its plasma frequencies missed the measured ones by 13% in the median and were mostly too high, most of all in the magnets Fe and FeSn, at 1.7 and 2.6 times the measured."}, "notes": ["BoltzTraP2 interpolated the bands from 1794 irreducible k-points. The sums over the Fermi surface are at 300 K, without spin–orbit coupling. The plasma frequency is Drude's, unscreened. All electrons are taken to have one mean free path λ, which isn't calculated. Correlations that make electrons heavier are left out."], "structure": {"cell": {"a": 5.553, "c": 26.549}, "sites": [["Ca", "3a", 0, 0, 0], ["Ca", "6c", 0, 0, 0.1424], ["Ag", "6c", 0, 0, 0.3371], ["Ga", "3b", 0, 0, 0.5], ["Ga", "18h", 0.1614, 0.8386, 0.2498]], "relaxed_in": "r²SCAN", "starting_structure": "a calculated one from the Alexandria database"}, "values": {"plasma_frequency_eV": 5.47, "rms_fermi_velocity_1e5_m_per_s": 7.91, "resistivity_times_mean_free_path_1e-16_ohm_m2": 13.9, "lowest_plasma_frequency_eV": 4.15, "highest_plasma_frequency_eV": 6.02, "resistivity_times_mean_free_path_along_best_axis_1e-16_ohm_m2": 11.9, "resistivity_times_mean_free_path_along_worst_axis_1e-16_ohm_m2": 21.5}, "ground_state": {"method": "r²SCAN", "program": "dft", "energy_above_hull_meV_per_atom": 79, "magnetic_order": "none"}, "notes_on_the_results": {"notes": ["The plasma frequency is 6.02 eV in the ab plane and 4.15 along c, with a root mean square of 5.47. On their own k-mesh, these sums have 0.36 states per eV and atom at the Fermi level.", "The resistivity times λ is 11.9 × 10⁻¹⁶ Ω m² in the ab plane and 21.5 along c, with a harmonic mean of 13.9."]}, "run_times": {"this_property": ["r²SCAN single point with band energies (12 atoms, 196 k-points, bands at 42 k-points): 17 s on 4 vCPUs (AMD EPYC).", "r²SCAN single point with band energies, 8 runs (12 atoms, 196 k-points): from 10 s (bands at 98 k-points) to 49 s (bands at 1,794 k-points) on 16 vCPUs (AMD EPYC), summing to 3.3 min.", "BoltzTraP2, band interpolation and Boltzmann transport, 5 runs (12 atoms): from 8 s (6 bands, 42 irreducible k-points) to 24 s (5 bands, 1,794 irreducible k-points) on 4 vCPUs (Intel Xeon), summing to 64 s.", "Together these used 58 vCPU-minutes."]}}